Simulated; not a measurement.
{"series": "Loss of Me from GeMe2Z2 as a radical, in the gas", "what_changes": "the ligand Z, which stays", "about": "These values are gathered from the members' own records, and the series may have further members that aren't given here. A pair of members is compared in the methods that have both. The methods disagree on it if two put it in opposite orders, each by more than any stated margin, and it's otherwise too close to tell if one is within that margin. Signs are counted likewise. A percentage is null where the mean size is within the margin. Agreement between methods doesn't show that they're right.", "quantities": [{"quantity": "the reaction's enthalpy at 298 K, in kJ/mol", "methods_and_checks": ["Single points, in Gaussian bases, on PBE0-D3(BJ) structures, with shared vibrational and spin–orbit terms. CCSD(T) is in a triple-zeta basis, with MP2's correction to quadruple zeta. A member may never have been made. The check that follows covers only the members that are marked as within it. On 36 measured main-group bond enthalpies (nearly all to H, halogens or alkyls, and none of them to Ga or In), ωB97M-V is off by a mean of 10 kJ/mol (3.1%), and passes the marks that were set beforehand."], "members": [{"member": "GeH2Me2 (Z = H)", "note": "It's within the check.", "ωB97M-V": 329.4, "PBE0-D3(BJ)": 322.7, "r²SCAN-D4": 305.8, "ωB97M(2)": 336.8, "CCSD(T)": 331.8}, {"member": "GeMe2F2 (Z = F)", "note": "It's within the check.", "ωB97M-V": 342.2, "PBE0-D3(BJ)": 335.2, "r²SCAN-D4": 317.1, "ωB97M(2)": 350.6, "CCSD(T)": 351.3}, {"member": "GeMe2Cl2 (Z = Cl)", "note": "It's within the check.", "ωB97M-V": 330.6, "PBE0-D3(BJ)": 322.1, "r²SCAN-D4": 303.3, "ωB97M(2)": 340.4, "CCSD(T)": 337.0}, {"member": "GeMe2(NH2)2 (Z = NH2, amido)", "note": "It's within the check.", "ωB97M-V": 325.7, "PBE0-D3(BJ)": 315.2, "r²SCAN-D4": 294.5, "ωB97M(2)": 333.7, "CCSD(T)": 330.6}, {"member": "GeMe2(NMe2)2 (Z = NMe2, dimethylamido)", "note": "It's within the check.", "ωB97M-V": 324.8, "PBE0-D3(BJ)": 312.1, "r²SCAN-D4": 287.8, "ωB97M(2)": 330.2, "CCSD(T)": 327.2}, {"member": "GeMe2(OH)2 (Z = OH, hydroxo)", "note": "It's within the check.", "ωB97M-V": 334.9, "PBE0-D3(BJ)": 326.2, "r²SCAN-D4": 306.7, "ωB97M(2)": 343.1, "CCSD(T)": 342.0}, {"member": "GeMe2(OMe)2 (Z = OMe, methoxo)", "note": "It's within the check.", "ωB97M-V": 338.5, "PBE0-D3(BJ)": 328.1, "r²SCAN-D4": 308.6, "ωB97M(2)": 345.3, "CCSD(T)": 344.8}], "agreement": {"margin": 4.0, "all methods": {"on_each_member's_sign": {"agree": 7, "disagree": 0}, "on_each_pair's_order": {"agree": 13, "disagree": 0, "too_close_to_tell": 8}}, "PBE0-D3(BJ) against ωB97M-V": {"on_each_member's_sign": {"agree": 7, "disagree": 0}, "on_each_pair's_order": {"agree": 15, "disagree": 0, "too_close_to_tell": 6}, "mean_difference": -9.21, "mean_absolute_difference_as_percent_of_the_mean_size": 2.8, "mean_absolute_difference_in_changes_between_members_as_percent_of_their_mean_size": 32.3}, "r²SCAN-D4 against ωB97M-V": {"on_each_member's_sign": {"agree": 7, "disagree": 0}, "on_each_pair's_order": {"agree": 13, "disagree": 0, "too_close_to_tell": 8}, "mean_difference": -28.9, "mean_absolute_difference_as_percent_of_the_mean_size": 8.7, "mean_absolute_difference_in_changes_between_members_as_percent_of_their_mean_size": 66.0}, "ωB97M(2) against ωB97M-V": {"on_each_member's_sign": {"agree": 7, "disagree": 0}, "on_each_pair's_order": {"agree": 15, "disagree": 0, "too_close_to_tell": 6}, "mean_difference": 7.71, "mean_absolute_difference_as_percent_of_the_mean_size": 2.3, "mean_absolute_difference_in_changes_between_members_as_percent_of_their_mean_size": 20.6}, "CCSD(T) against ωB97M-V": {"on_each_member's_sign": {"agree": 7, "disagree": 0}, "on_each_pair's_order": {"agree": 16, "disagree": 0, "too_close_to_tell": 5}, "mean_difference": 5.51, "mean_absolute_difference_as_percent_of_the_mean_size": 1.7, "mean_absolute_difference_in_changes_between_members_as_percent_of_their_mean_size": 37.2}}}, {"quantity": "the length of the bond that breaks, in Å", "methods_and_checks": ["Relaxed in PBE0-D3(BJ), in the DFT code. On 33 measured gas-phase bond lengths, PBE0-D3(BJ) is off by a mean of 0.009 Å (0.5%), and passes the marks that were set beforehand."], "members": [{"member": "GeH2Me2 (Z = H)", "PBE0-D3(BJ)": 1.948}, {"member": "GeMe2F2 (Z = F)", "PBE0-D3(BJ)": 1.919}, {"member": "GeMe2Cl2 (Z = Cl)", "PBE0-D3(BJ)": 1.927}, {"member": "GeMe2(NH2)2 (Z = NH2, amido)", "PBE0-D3(BJ)": 1.936}, {"member": "GeMe2(NMe2)2 (Z = NMe2, dimethylamido)", "PBE0-D3(BJ)": 1.948}, {"member": "GeMe2(OH)2 (Z = OH, hydroxo)", "PBE0-D3(BJ)": 1.929}, {"member": "GeMe2(OMe)2 (Z = OMe, methoxo)", "PBE0-D3(BJ)": 1.929}]}]}